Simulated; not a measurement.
{"series": "Permittivity and gap: perovskite CaTiO₃ with 1 Al for Ti in 8 formula units, made neutral, in the lowest arrangement found, stress-free", "what_changes": "what makes it neutral", "about": "These values are gathered from the members' own records, and the series may have further members that aren't given here. A pair of members is compared in the methods that have both. The methods disagree on it if two put it in opposite orders, each by more than any stated margin, and it's otherwise too close to tell if one is within that margin. Signs are counted likewise. A percentage is null where the mean size is within the margin. Agreement between methods doesn't show that they're right.", "quantities": [{"quantity": "1000 over the mean static permittivity", "methods_and_checks": ["DFT in VASP at 0 K, in small ordered cells, from structures that the learned potential PET-MAD proposed. Each functional has its own relaxations. A ferroelectric cell's permittivity is that of one frozen domain. So a dopant or strain that makes it more polar can lower it here, and yet raise it at room temperature, by bringing the Curie point nearer. No such permittivity has a check against measurements. Of the checks against measurements that bear on such cells, r²SCAN+rVV10 passed 2 and missed 3, as the members' records say. It missed the check of changes with doping and alloying. A doped cell is one arrangement in one shape of cell, either of which can decide the sign of a change. Undoped CaTiO₃'s permittivity in r²SCAN+rVV10 is about 290 to 590 along its axes, against a measured 170 at room temperature (quoted by Železný and others)."], "members": [{"member": "1 F for O", "note": "By formal charges, its ions' shifts give a polarisation in µC/cm² of 5.4 in r²SCAN+rVV10, 7 in PBEsol and 4 in the LDA. Its own record lists a doubt.", "r²SCAN+rVV10": 6.4, "PBEsol": 6.4, "LDA": 9.4}, {"member": "1 Nb for Ti", "note": "Its own record lists a doubt.", "r²SCAN+rVV10": 4.8, "PBEsol": 3.1, "LDA": 8.4}, {"member": "1 Ta for Ti", "note": "Its own record lists a doubt.", "r²SCAN+rVV10": 6.0, "PBEsol": 3.5, "LDA": 9.1}, {"member": "1 interstitial H", "note": "By formal charges, its ions' shifts give a polarisation in µC/cm² of 5.3 in r²SCAN+rVV10, 6.3 in PBEsol and 4.9 in the LDA. Its own record lists a doubt.", "r²SCAN+rVV10": 7.3, "PBEsol": 5.9, "LDA": 10.5}], "agreement": {"margin": 0.3, "all methods": {"on_each_member's_sign": {"agree": 4, "disagree": 0}, "on_each_pair's_order": {"agree": 4, "disagree": 1, "too_close_to_tell": 1}}, "PBEsol against r²SCAN+rVV10": {"on_each_member's_sign": {"agree": 4, "disagree": 0}, "on_each_pair's_order": {"agree": 5, "disagree": 1}, "mean_difference": -1.4, "mean_absolute_difference_as_percent_of_the_mean_size": 22.9, "mean_absolute_difference_in_changes_between_members_as_percent_of_their_mean_size": 98.7}, "LDA against r²SCAN+rVV10": {"on_each_member's_sign": {"agree": 4, "disagree": 0}, "on_each_pair's_order": {"agree": 5, "disagree": 0, "too_close_to_tell": 1}, "mean_difference": 3.23, "mean_absolute_difference_as_percent_of_the_mean_size": 52.7, "mean_absolute_difference_in_changes_between_members_as_percent_of_their_mean_size": 24.1}}}, {"quantity": "the permittivity between fields of ±1 MV/cm along the most polarisable axis", "methods_and_checks": ["DFT in VASP at 0 K, in small ordered cells, from structures that the learned potential PET-MAD proposed. Each functional has its own relaxations. Of the checks against measurements that bear on such cells, r²SCAN+rVV10 passed none and missed 1, as the members' records say. A doped cell is one arrangement in one shape of cell, either of which can decide the sign of a change."], "members": [{"member": "1 F for O", "note": "The field switches it in PBEsol. Its own record lists a doubt.", "r²SCAN+rVV10": 139.0, "PBEsol": 157.0, "LDA": 109.0}, {"member": "1 Nb for Ti", "note": "Its own record lists a doubt.", "r²SCAN+rVV10": 136.0, "PBEsol": 147.0, "LDA": 103.0}, {"member": "1 Ta for Ti", "note": "Its own record lists a doubt.", "r²SCAN+rVV10": 118.0, "PBEsol": 132.0, "LDA": 96.2}, {"member": "1 interstitial H", "note": "Its own record lists a doubt.", "r²SCAN+rVV10": 112.0, "PBEsol": 122.0, "LDA": 88.9}], "agreement": {"margin": 3.3, "all methods": {"on_each_member's_sign": {"agree": 4, "disagree": 0}, "on_each_pair's_order": {"agree": 5, "disagree": 0, "too_close_to_tell": 1}}, "PBEsol against r²SCAN+rVV10": {"on_each_member's_sign": {"agree": 4, "disagree": 0}, "on_each_pair's_order": {"agree": 5, "disagree": 0, "too_close_to_tell": 1}, "mean_difference": 13.2, "mean_absolute_difference_as_percent_of_the_mean_size": 10.5, "mean_absolute_difference_in_changes_between_members_as_percent_of_their_mean_size": 27.3}, "LDA against r²SCAN+rVV10": {"on_each_member's_sign": {"agree": 4, "disagree": 0}, "on_each_pair's_order": {"agree": 5, "disagree": 0, "too_close_to_tell": 1}, "mean_difference": -27.0, "mean_absolute_difference_as_percent_of_the_mean_size": 21.4, "mean_absolute_difference_in_changes_between_members_as_percent_of_their_mean_size": 40.9}}}, {"quantity": "the gap, in eV", "methods_and_checks": ["DFT in VASP at 0 K, in small ordered cells, from structures that the learned potential PET-MAD proposed. Each functional has its own relaxations, but for the hybrids and any G₀W₀, which are on the r²SCAN+rVV10 structures. Of the checks against measurements that bear on such cells, HSE06 passed 1 and missed none, as the members' records say. A doped cell is one arrangement in one shape of cell, either of which can decide the sign of a change."], "members": [{"member": "1 F for O", "note": "Its own record lists a doubt.", "r²SCAN+rVV10": 2.68, "PBEsol": 2.35, "LDA": 2.36, "HSE06": 3.85, "dielectric-dependent hybrid": 3.9}, {"member": "1 Nb for Ti", "note": "Its own record lists a doubt.", "r²SCAN+rVV10": 2.6, "PBEsol": 2.25, "LDA": 2.28, "HSE06": 3.72, "dielectric-dependent hybrid": 3.75}, {"member": "1 Ta for Ti", "note": "Its own record lists a doubt.", "r²SCAN+rVV10": 2.72, "PBEsol": 2.36, "LDA": 2.38, "HSE06": 3.87, "dielectric-dependent hybrid": 3.9}, {"member": "1 interstitial H", "note": "Its own record lists a doubt.", "r²SCAN+rVV10": 2.77, "PBEsol": 2.42, "LDA": 2.45, "HSE06": 3.95, "dielectric-dependent hybrid": 3.98}], "agreement": {"margin": 0.02, "all methods": {"on_each_member's_sign": {"agree": 4, "disagree": 0}, "on_each_pair's_order": {"agree": 5, "disagree": 0, "too_close_to_tell": 1}}, "PBEsol against r²SCAN+rVV10": {"on_each_member's_sign": {"agree": 4, "disagree": 0}, "on_each_pair's_order": {"agree": 5, "disagree": 0, "too_close_to_tell": 1}, "mean_difference": -0.348, "mean_absolute_difference_as_percent_of_the_mean_size": 12.9, "mean_absolute_difference_in_changes_between_members_as_percent_of_their_mean_size": 16.4}, "LDA against r²SCAN+rVV10": {"on_each_member's_sign": {"agree": 4, "disagree": 0}, "on_each_pair's_order": {"agree": 5, "disagree": 0, "too_close_to_tell": 1}, "mean_difference": -0.325, "mean_absolute_difference_as_percent_of_the_mean_size": 12.1, "mean_absolute_difference_in_changes_between_members_as_percent_of_their_mean_size": 10.9}, "HSE06 against r²SCAN+rVV10": {"on_each_member's_sign": {"agree": 4, "disagree": 0}, "on_each_pair's_order": {"agree": 5, "disagree": 0, "too_close_to_tell": 1}, "mean_difference": 1.16, "mean_absolute_difference_as_percent_of_the_mean_size": 42.9, "mean_absolute_difference_in_changes_between_members_as_percent_of_their_mean_size": 36.4}, "dielectric-dependent hybrid against r²SCAN+rVV10": {"on_each_member's_sign": {"agree": 4, "disagree": 0}, "on_each_pair's_order": {"agree": 5, "disagree": 0, "too_close_to_tell": 1}, "mean_difference": 1.19, "mean_absolute_difference_as_percent_of_the_mean_size": 44.2, "mean_absolute_difference_in_changes_between_members_as_percent_of_their_mean_size": 43.6}}}]}